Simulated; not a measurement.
{"material": "amorphous Si₀.₆Al₀.₄O₁.₈ on monolayer MoS₂", "family": "amorphous insulators on monolayer channels", "design": {"channel": "MoS2", "host": "Si", "guest": "Al", "share": 0.4, "nitrogen": 0}, "what": "one periodic stack of amorphous Si₀.₆Al₀.₄O₁.₈ and monolayer MoS₂, with two interfaces", "formula": "Al18Mo12H8O85S24Si27", "method": "A stack is periodic, with one perfect trigonal prismatic sheet of 12 formula units between the two faces of a film of the insulator. The film was melted and quenched alone by the learned potential PET-MAD, with every mass set to 25 u, and four hydrogens on each face, which extra anions balance (two H₂O in an oxide). Restraints kept it within 21 Å, the anions apart, and each hydrogen on an anion near its face. That potential, with D3's dispersion, laid the sheet on the film and set the stack's height. Then r²SCAN+rVV10 relaxed its atoms for up to about eight steps at Γ, and r²SCAN at one other k-point lined up the sheet and the film's middle by the potentials at their atoms. The insulator's edges are medians over 6 cells of the glass alone, which PET-MAD quenched and r²SCAN relaxed. They are from PBE0 with 1/ε∞ of exact exchange, in one snapshot of PET-MAD's zero-point and 300 K vibrations. The sheet is cut from the 2H crystal, as r²SCAN+rVV10 relaxes that. Its edges are the free sheet's in HSE06, each moved as spin–orbit coupling moves r²SCAN's. The code is our DFT code, but for the crystal, the spin–orbit shifts and the glass's ε∞, which are VASP's.", "check_against_measurements": {"summary": "This method failed its check, against 20 barriers for holes by photoemission on MoS₂ and WS₂ of one or more layers. A change of insulator was 1.31 eV off (root mean square), where 0.5 was allowed and predicting no change gives 1.28. The values were 1.0 eV off, and the worst, one each of TiO₂ and ZnO, 2.5 eV. Three changes of channel on silica were 0.95 eV off, against 0.57. Six conduction edges by internal photoemission were from 0.4 eV too low to 1.4 eV too high. These figures are from before hydrogen was tethered to the anions in the melt. The channel's gap, which the barrier for electrons subtracts, is unchecked, as are the density, the permittivity and the bonds.", "properties": {}}, "caveats": ["The barriers rest on the dipoles of the film's faces, which the potential and the assumed amount of hydrogen set, and the standard errors leave that out. The potential feels no long-range field, and nothing keeps a film unpolarised. So a stack's barriers are for the film's middle, between faces whose own can differ by 2 eV. An insulator that is grown on a sheet may meet it quite differently, and its screening of the sheet's gap isn't included.", "A stack has a gap if r²SCAN gives it over 0.3 eV at its one k-point. The others are averaged in, and the mean is unsound if they are the majority.", "By our own rule, a cell is partly crystallised if its cations' strongest Bragg peak is over half a perfect crystal's. Glassy ones have 0.15 to 0.4 of it, and some lie between.", "The hybrid's gaps of these glasses can miss those of real films by about 2 eV either way. Silica's is 9.9 eV against a measured 8.9 (Afanas'ev and Stesmans, 2000).", "The quick quench leaves defects in some films, such as molecules of water, or silicon with under four anions."], "against_photoemission": "This very pair wasn't compared. In the check's SiO₂ on monolayer MoS₂, the insulator's conduction edge over the channel's valence edge is 1.41 eV above one group's measured value. In the check's SiO₂ on multilayer MoS₂, the insulator's conduction edge over the channel's valence edge is 0.97 eV above one group's measured value. This design may miss by another amount.", "this_stack": {"electron_barrier_ev": 2.896, "hole_barrier_ev": 3.722, "r2scan_gap_at_one_k_point_ev": 2.129}, "mean_of_all_stacks": {"electron_barrier_ev": 2.499, "hole_barrier_ev": 4.121, "percent_with_a_gap": 100.0}, "partly_crystallised": false, "strongest_bragg_peak_of_the_cations": 0.259, "closest_pair_across_without_hydrogen": {"atoms": "S–O", "angstrom": 2.87}, "hydrogens_on_no_anion": 0, "oxygens_with_two_or_more_hydrogens": 0, "silicons_with_under_four_anions": 0, "quench_ps": 13.8, "structure_from_learned_potential": {"lattice_angstrom": [[11.0, 0.0, 0.0], [-5.5, 9.526, 0.0], [0.0, 0.0, 27.911]], "sites_fractional": [["Mo", 0.1899, 0.6653, 0.0478], ["S", 0.8559, 0.3315, 0.992], ["S", 0.8557, 0.3309, 0.1038], ["Mo", 0.3561, 0.9981, 0.0477], ["S", 0.023, 0.6648, 0.9922], ["S", 0.0239, 0.6664, 0.1035], ["Mo", 0.1892, 0.1651, 0.0475], ["S", 0.856, 0.8316, 0.9921], ["S", 0.8564, 0.8325, 0.1034], ["Mo", 0.3556, 0.498, 0.0478], ["S", 0.0226, 0.1651, 0.9919], ["S", 0.0227, 0.1649, 0.1033], ["Mo", 0.523, 0.8318, 0.0475], ["S", 0.1895, 0.4988, 0.9923], ["S", 0.1893, 0.4987, 0.1036], ["Mo", 0.523, 0.3312, 0.0479], ["S", 0.1897, 0.9988, 0.9918], ["S", 0.1897, 0.9996, 0.1032], ["Mo", 0.6898, 0.6647, 0.0478], ["S", 0.3565, 0.332, 0.9921], ["S", 0.3554, 0.3313, 0.1034], ["Mo", 0.8559, 0.9986, 0.0476], ["S", 0.5227, 0.6647, 0.9922], ["S", 0.5226, 0.6653, 0.1034], ["Mo", 0.6897, 0.1649, 0.0478], ["S", 0.3563, 0.8315, 0.992], ["S", 0.3571, 0.832, 0.1032], ["Mo", 0.8575, 0.4978, 0.0481], ["S", 0.5236, 0.1653, 0.992], ["S", 0.5227, 0.1647, 0.1036], ["Mo", 0.0232, 0.8322, 0.0476], ["S", 0.6917, 0.4975, 0.9932], ["S", 0.691, 0.4986, 0.1029], ["Mo", 0.0224, 0.3315, 0.0477], ["S", 0.6896, 0.9986, 0.9921], ["S", 0.689, 0.9983, 0.1033], ["O", 0.1024, 0.5646, 0.4537], ["Si", 0.7272, 0.4782, 0.5943], ["Si", 0.4207, 0.3403, 0.5532], ["O", 0.6857, 0.4812, 0.6502], ["O", 0.8159, 0.8783, 0.3187], ["Al", 0.0154, 0.6938, 0.8281], ["Si", 0.7687, 0.8935, 0.3719], ["O", 0.6001, 0.6658, 0.6289], ["O", 0.3003, 0.8122, 0.29], ["Al", 0.0481, 0.732, 0.3696], ["Si", 0.1593, 0.0559, 0.5418], ["Si", 0.0603, 0.5358, 0.6784], ["O", 0.6072, 0.7789, 0.3794], ["O", 0.5854, 0.3921, 0.5639], ["Si", 0.4537, 0.6069, 0.601], ["O", 0.5944, 0.4674, 0.2043], ["O", 0.6152, 0.5288, 0.9009], ["Al", 0.7667, 0.4982, 0.4384], ["Si", 0.5081, 0.0263, 0.7868], ["Al", 0.4142, 0.8612, 0.5494], ["Si", 0.6752, 0.5439, 0.8463], ["O", 0.0135, 0.4005, 0.5353], ["O", 0.0256, 0.3235, 0.8043], ["O", 0.6074, 0.0978, 0.8366], ["O", 0.7857, 0.9068, 0.5865], ["O", 0.1019, 0.4031, 0.8852], ["Si", 0.9686, 0.7446, 0.5443], ["O", 0.9493, 0.0275, 0.6571], ["O", 0.3388, 0.5484, 0.8119], ["O", 0.2446, 0.0512, 0.2873], ["O", 0.8138, 0.3326, 0.7652], ["O", 0.368, 0.6052, 0.3397], ["O", 0.5881, 0.982, 0.5411], ["O", 0.7083, 0.8365, 0.489], ["O", 0.1171, 0.6165, 0.354], ["Al", 0.9327, 0.0785, 0.5978], ["O", 0.8404, 0.44, 0.4793], ["O", 0.9262, 0.3188, 0.3878], ["O", 0.197, 0.0843, 0.3881], ["O", 0.371, 0.7465, 0.4136], ["O", 0.3035, 0.8316, 0.5027], ["O", 0.538, 0.1812, 0.7696], ["O", 0.8805, 0.1271, 0.8738], ["Al", 0.1748, 0.5025, 0.831], ["Si", 0.5606, 0.8391, 0.7213], ["O", 0.6919, 0.6038, 0.4539], ["O", 0.9797, 0.9043, 0.2457], ["Si", 0.4695, 0.5623, 0.7819], ["O", 0.3411, 0.6161, 0.6354], ["O", 0.3476, 0.9187, 0.7948], ["O", 0.9139, 0.9489, 0.7504], ["Si", 0.329, 0.7537, 0.6489], ["O", 0.2257, 0.5008, 0.273], ["Al", 0.7066, 0.2915, 0.8153], ["Si", 0.4467, 0.6697, 0.3918], ["O", 0.0368, 0.6481, 0.5327], ["O", 0.8282, 0.6452, 0.5767], ["Al", 0.6534, 0.8711, 0.5429], ["Si", 0.621, 0.5065, 0.2604], ["O", 0.3165, 0.1711, 0.5614], ["Si", 0.9457, 0.3171, 0.7531], ["O", 0.0537, 0.4634, 0.6277], ["O", 0.128, 0.8612, 0.8606], ["O", 0.2788, 0.9348, 0.2005], ["Si", 0.5872, 0.2234, 0.3029], ["O", 0.8146, 0.399, 0.5874], ["Al", 0.9073, 0.7903, 0.7435], ["O", 0.7136, 0.9008, 0.6918], ["O", 0.1659, 0.0327, 0.4835], ["O", 0.7669, 0.6505, 0.2702], ["Al", 0.0094, 0.4928, 0.3979], ["O", 0.6063, 0.3777, 0.8272], ["Si", 0.5261, 0.1987, 0.4087], ["Si", 0.7996, 0.5828, 0.6891], ["O", 0.4719, 0.1915, 0.351], ["O", 0.0523, 0.8154, 0.7776], ["Si", 0.995, 0.5086, 0.5024], ["O", 0.7909, 0.0491, 0.3759], ["Si", 0.8806, 0.0257, 0.7083], ["O", 0.3956, 0.0871, 0.4386], ["O", 0.8629, 0.7534, 0.6748], ["O", 0.6306, 0.3828, 0.2896], ["Al", 0.7605, 0.8124, 0.6411], ["O", 0.5138, 0.6854, 0.7409], ["O", 0.9019, 0.5771, 0.3961], ["Si", 0.9394, 0.3611, 0.589], ["Al", 0.508, 0.4675, 0.4516], ["O", 0.4582, 0.8519, 0.6842], ["O", 0.8548, 0.8555, 0.4117], ["O", 0.8288, 0.3294, 0.8622], ["O", 0.5033, 0.1073, 0.2647], ["O", 0.386, 0.4433, 0.5847], ["O", 0.1884, 0.6942, 0.6809], ["Al", 0.2498, 0.7509, 0.4505], ["Al", 0.2869, 0.1671, 0.3368], ["O", 0.2914, 0.3221, 0.3233], ["O", 0.2829, 0.1336, 0.8037], ["O", 0.8422, 0.6203, 0.8448], ["O", 0.3306, 0.8403, 0.6035], ["O", 0.4823, 0.717, 0.5561], ["O", 0.4115, 0.3677, 0.4972], ["O", 0.5917, 0.9562, 0.7621], ["Si", 0.7946, 0.7782, 0.4635], ["Al", 0.2122, 0.9559, 0.8048], ["Si", 0.9533, 0.2951, 0.8616], ["Si", 0.7775, 0.1873, 0.3744], ["O", 0.8837, 0.2024, 0.6013], ["Al", 0.4441, 0.2721, 0.7872], ["Al", 0.3342, 0.9606, 0.259], ["O", 0.7205, 0.2162, 0.3239], ["O", 0.0582, 0.1153, 0.5548], ["O", 0.9995, 0.7944, 0.3232], ["O", 0.1059, 0.6086, 0.8236], ["Si", 0.2243, 0.0127, 0.4337], ["O", 0.919, 0.7752, 0.4926], ["O", 0.6559, 0.1725, 0.4117], ["O", 0.4915, 0.5268, 0.2765], ["O", 0.4271, 0.5331, 0.4182], ["O", 0.8962, 0.1704, 0.7253], ["O", 0.7789, 0.6078, 0.7446], ["O", 0.4395, 0.4129, 0.7613], ["O", 0.0852, 0.8955, 0.5652], ["O", 0.1648, 0.8414, 0.4178], ["O", 0.9219, 0.5461, 0.685], ["Si", 0.3388, 0.473, 0.3005], ["O", 0.6085, 0.6232, 0.8167], ["O", 0.5859, 0.3647, 0.4237], ["Si", 0.8863, 0.8018, 0.2897], ["O", 0.0667, 0.4413, 0.7216], ["Al", 0.2433, 0.646, 0.3078], ["H", 0.2142, 0.841, 0.1902], ["H", 0.6479, 0.4326, 0.1881], ["H", 0.154, 0.0152, 0.271], ["H", 0.9403, 0.8991, 0.2145], ["H", 0.939, 0.0856, 0.8711], ["H", 0.6647, 0.0638, 0.8512], ["H", 0.5845, 0.594, 0.909], ["H", 0.1827, 0.865, 0.8879]]}, "structure_after_r2scan": {"lattice_angstrom": [[11.0, 0.0, 0.0], [-5.5, 9.526, 0.0], [0.0, 0.0, 27.911]], "sites_fractional": [["Mo", 0.2485, 0.6901, 0.0445], ["S", 0.9144, 0.3563, 0.9886], ["S", 0.9153, 0.3562, 0.1006], ["Mo", 0.4149, 0.0238, 0.0442], ["S", 0.0817, 0.6895, 0.9883], ["S", 0.0823, 0.691, 0.1004], ["Mo", 0.2476, 0.19, 0.0438], ["S", 0.9141, 0.8564, 0.9883], ["S", 0.9157, 0.8573, 0.1004], ["Mo", 0.4146, 0.5232, 0.0446], ["S", 0.0805, 0.19, 0.988], ["S", 0.0816, 0.19, 0.1001], ["Mo", 0.5814, 0.857, 0.045], ["S", 0.2486, 0.5235, 0.9885], ["S", 0.2479, 0.5232, 0.1004], ["Mo", 0.5813, 0.3566, 0.0444], ["S", 0.2481, 0.0231, 0.9879], ["S", 0.2481, 0.0243, 0.0996], ["Mo", 0.7485, 0.6902, 0.0447], ["S", 0.4147, 0.3568, 0.9884], ["S", 0.4133, 0.3555, 0.1001], ["Mo", 0.9145, 0.0234, 0.0444], ["S", 0.5817, 0.6911, 0.9892], ["S", 0.5815, 0.6898, 0.1007], ["Mo", 0.7479, 0.1901, 0.0446], ["S", 0.4153, 0.8567, 0.9885], ["S", 0.4144, 0.8574, 0.1005], ["Mo", 0.9158, 0.5231, 0.0448], ["S", 0.582, 0.1908, 0.9883], ["S", 0.5808, 0.19, 0.1005], ["Mo", 0.0815, 0.8568, 0.0441], ["S", 0.7504, 0.5235, 0.9893], ["S", 0.7489, 0.5233, 0.1003], ["Mo", 0.0815, 0.3567, 0.0442], ["S", 0.7471, 0.023, 0.9888], ["S", 0.7485, 0.0238, 0.1007], ["O", 0.0861, 0.556, 0.4543], ["Si", 0.7129, 0.4727, 0.5954], ["Si", 0.4074, 0.3359, 0.5539], ["O", 0.6708, 0.4762, 0.6512], ["O", 0.8004, 0.8674, 0.3199], ["Al", 0.002, 0.6874, 0.8296], ["Si", 0.7527, 0.8866, 0.3723], ["O", 0.5871, 0.6617, 0.6306], ["O", 0.278, 0.8056, 0.2917], ["Al", 0.034, 0.7225, 0.3694], ["Si", 0.1446, 0.0498, 0.5425], ["Si", 0.0446, 0.5288, 0.6796], ["O", 0.5919, 0.7718, 0.3808], ["O", 0.5717, 0.3862, 0.5645], ["Si", 0.4402, 0.6011, 0.603], ["O", 0.5874, 0.4649, 0.2009], ["O", 0.6085, 0.5272, 0.9035], ["Al", 0.7514, 0.4915, 0.4384], ["Si", 0.4922, 0.0192, 0.7891], ["Al", 0.3998, 0.8532, 0.5506], ["Si", 0.662, 0.5363, 0.8482], ["O", 0.9983, 0.3948, 0.5362], ["O", 0.0123, 0.3179, 0.8059], ["O", 0.5901, 0.0915, 0.8392], ["O", 0.771, 0.9008, 0.5879], ["O", 0.0917, 0.3998, 0.8864], ["Si", 0.9539, 0.7386, 0.5449], ["O", 0.932, 0.0212, 0.6584], ["O", 0.325, 0.5408, 0.8129], ["O", 0.2129, 0.0415, 0.2887], ["O", 0.7995, 0.3275, 0.7675], ["O", 0.3582, 0.6022, 0.3381], ["O", 0.5734, 0.9754, 0.5426], ["O", 0.6905, 0.8256, 0.491], ["O", 0.102, 0.6063, 0.3546], ["Al", 0.9175, 0.0724, 0.5989], ["O", 0.8243, 0.4341, 0.4799], ["O", 0.9049, 0.3107, 0.3861], ["O", 0.1779, 0.0769, 0.389], ["O", 0.3515, 0.7359, 0.4129], ["O", 0.291, 0.8237, 0.5032], ["O", 0.5237, 0.1734, 0.771], ["O", 0.8749, 0.1227, 0.8768], ["Al", 0.1616, 0.4972, 0.8323], ["Si", 0.5457, 0.8324, 0.7236], ["O", 0.6772, 0.5982, 0.4532], ["O", 0.9609, 0.9117, 0.2487], ["Si", 0.4558, 0.5541, 0.7832], ["O", 0.3272, 0.6085, 0.6377], ["O", 0.3318, 0.9113, 0.7971], ["O", 0.9005, 0.9431, 0.7517], ["Si", 0.3146, 0.7462, 0.6507], ["O", 0.2103, 0.4951, 0.2727], ["Al", 0.6934, 0.2842, 0.8181], ["Si", 0.4304, 0.6617, 0.3913], ["O", 0.0224, 0.6425, 0.5329], ["O", 0.814, 0.639, 0.5773], ["Al", 0.6384, 0.8645, 0.5445], ["Si", 0.6069, 0.5006, 0.2571], ["O", 0.3017, 0.1666, 0.5616], ["Si", 0.9309, 0.3113, 0.7551], ["O", 0.0396, 0.4585, 0.6285], ["O", 0.1119, 0.8538, 0.8626], ["O", 0.2143, 0.9111, 0.2063], ["Si", 0.5634, 0.2144, 0.3013], ["O", 0.8, 0.3932, 0.5884], ["Al", 0.8947, 0.7851, 0.745], ["O", 0.6984, 0.895, 0.6939], ["O", 0.1513, 0.0255, 0.4843], ["O", 0.7526, 0.644, 0.2683], ["Al", 0.9936, 0.4834, 0.3982], ["O", 0.5921, 0.3698, 0.829], ["Si", 0.5081, 0.1923, 0.4077], ["Si", 0.7853, 0.5782, 0.6901], ["O", 0.4522, 0.1868, 0.3506], ["O", 0.0387, 0.8099, 0.7794], ["Si", 0.979, 0.502, 0.5029], ["O", 0.7717, 0.0414, 0.374], ["Si", 0.8654, 0.0202, 0.7102], ["O", 0.3787, 0.0803, 0.4381], ["O", 0.8495, 0.749, 0.6758], ["O", 0.6097, 0.3738, 0.2871], ["Al", 0.7469, 0.8091, 0.6431], ["O", 0.5015, 0.6786, 0.7425], ["O", 0.8874, 0.5694, 0.3966], ["Si", 0.9248, 0.3555, 0.59], ["Al", 0.4932, 0.4617, 0.4512], ["O", 0.4433, 0.8446, 0.6862], ["O", 0.8397, 0.8534, 0.4132], ["O", 0.8155, 0.3194, 0.8645], ["O", 0.4708, 0.0946, 0.2651], ["O", 0.373, 0.4379, 0.5861], ["O", 0.1733, 0.6869, 0.6822], ["Al", 0.2342, 0.7427, 0.4512], ["Al", 0.2651, 0.1606, 0.3372], ["O", 0.2766, 0.3189, 0.3242], ["O", 0.2709, 0.1284, 0.8068], ["O", 0.8285, 0.6112, 0.8462], ["O", 0.3164, 0.8314, 0.6048], ["O", 0.4669, 0.7103, 0.5579], ["O", 0.3991, 0.3665, 0.4981], ["O", 0.576, 0.9482, 0.7648], ["Si", 0.7789, 0.7717, 0.4643], ["Al", 0.1979, 0.9503, 0.8076], ["Si", 0.9427, 0.289, 0.8637], ["Si", 0.7567, 0.1788, 0.3723], ["O", 0.8694, 0.1968, 0.6022], ["Al", 0.4311, 0.2652, 0.7891], ["Al", 0.2988, 0.9502, 0.2608], ["O", 0.6967, 0.2058, 0.322], ["O", 0.0419, 0.1075, 0.5556], ["O", 0.9797, 0.7781, 0.3228], ["O", 0.0916, 0.6018, 0.8241], ["Si", 0.2071, 0.0046, 0.434], ["O", 0.904, 0.7692, 0.4932], ["O", 0.6357, 0.1627, 0.4101], ["O", 0.4742, 0.5166, 0.2733], ["O", 0.4103, 0.5244, 0.4174], ["O", 0.8793, 0.1638, 0.7273], ["O", 0.7649, 0.6032, 0.7456], ["O", 0.4267, 0.4053, 0.7623], ["O", 0.0714, 0.8893, 0.5659], ["O", 0.149, 0.8334, 0.4182], ["O", 0.9065, 0.54, 0.6854], ["Si", 0.3251, 0.4677, 0.2993], ["O", 0.5928, 0.6135, 0.8188], ["O", 0.5701, 0.358, 0.4237], ["Si", 0.8706, 0.7938, 0.2895], ["O", 0.0507, 0.4338, 0.7226], ["Al", 0.2279, 0.6394, 0.3078], ["H", 0.2262, 0.8518, 0.1839], ["H", 0.6659, 0.4856, 0.1804], ["H", 0.116, 0.0021, 0.2751], ["H", 0.0078, 0.8945, 0.2226], ["H", 0.9365, 0.0841, 0.8765], ["H", 0.6423, 0.0555, 0.8562], ["H", 0.5342, 0.5487, 0.9066], ["H", 0.1605, 0.8607, 0.8919]]}, "definitions": "The barrier for holes is the channel's valence edge less the insulator's, and that for electrons is the insulator's conduction edge less the channel's. By our own rule, the glass's valence edge passes over one filled level for every 20 anions, which in oxides usually puts it 0.2 to 0.7 eV under the highest, and with nitrogen can put it further. Its conduction edge passes over up to as many empty levels that are spread over fewer than ten atoms.", "run_times": ["r²SCAN and HSE06 on the channel in our DFT code, 2 runs (3 to 12 atoms): 8 to 30 s each on 16 vCPUs (AMD EPYC, Intel Xeon).", "melt, quench and vibrations of the glass with PET-MAD, 6 runs (112 atoms): 2,626 to 3,510 s each on 4 vCPUs (AMD EPYC).", "r²SCAN relaxation of the glass in our DFT code, 6 runs (112 atoms): 91 to 248 s each on 16 vCPUs (AMD EPYC, Intel Xeon).", "levels of the glass in our DFT code, once with HSE06 and twice with dielectric-dependent PBE0, 6 runs (112 atoms): 170 to 353 s each on 16 vCPUs (AMD EPYC, Intel Xeon).", "melt and quench of the film with PET-MAD, 16 runs (138 atoms): 815 to 1,371 s each on 4 vCPUs (Intel Xeon).", "relaxation of the sheet on the film with PET-MAD and D3, 16 runs (174 atoms): 247 to 867 s each on 4 vCPUs (AMD EPYC, Intel Xeon).", "r²SCAN+rVV10 relaxation of the stack in our DFT code, 16 runs (174 atoms): 50 to 108 s each on 16 vCPUs (AMD EPYC, Intel Xeon)."]}